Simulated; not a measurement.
{"formula": "Ba2PrSbO6", "space_group": "Fm-3m", "property": "relaxed structure and formation energy", "method": {"name": "r²SCAN", "program": "our DFT code", "known_error": "On compounds of trivalent lanthanides with 4f in the core in our tests, it missed measured volumes by 1.5% and five formation enthalpies by 0.1 eV per atom on average. Its competing phases and elements may have used any of our builds. Put on one zero, their energies agreed within 0.13 meV per atom in nine of ten, but about one magnetic run in fifty ended in another state."}, "notes": ["The values with spin–orbit coupling rest on a further run, with no atom moved. All the others leave it out.", "The hull is built from a list of measured and predicted phases of these elements, in the same method. Most of those were relaxed by a learned potential and then loosely by DFT, which in a few left the potential's cell as it was.", "The formation energy is relative to bcc Ba, double hcp Pr, rhombohedral Sb and O₂ molecules.", "A real form can lie above another if it is made at high pressure or temperature. DFT can also misrank two forms, as r²SCAN puts rutile above anatase, and hcp Co above bcc.", "Pr is calculated as trivalent, with its 4f electrons held in the core, so their moment and levels are left out. Its PAW file is pslibrary's, regenerated with an added f projector that was set by agreement with VASP.", "Holding 4f in the core leaves false steps in formation energy from one lanthanide to the next. In our tests against measurement, and relative to La₂O₃, the sesquioxides in plain r²SCAN are bound too weakly by 0.4 eV for each Pr, 0.25 for Nd and 0.1 for Sm, and too strongly by up to 0.1 for Tb to Er and 0.2 for Tm. Gd's and Lu's, with 4f in the valence, are 0.15 and 0.2 too weak on that scale. The steps are smaller in alloys. The energy above the hull mostly cancels these steps. A frozen 4f shell overstates the lanthanides' contraction. In our r²SCAN tests against measured cells, insulators' volumes were typically 2% too large with Pr or Nd and 1 to 2% too small with Dy to Tm, against 0.5% too large with Y, La or Lu. Pr's filled 4f level can really lie above the anions' bands, and narrow the gap greatly. Pr₂O₃'s measured optical gap is 3.9 eV (quoted by Boust et al., arXiv:2110.00400), while in our test HSE06 gave 5.3 with Pr's 4f shell frozen.", "The gap in r²SCAN is usually too narrow, unless a real 4f level lies inside it.", "Its values with spin–orbit coupling are our DFT code's without it, plus the changes that VASP finds in r²SCAN, since our DFT code can't add it with our PAW files that hold 4f electrons in the core."], "caution": "Some of these results are doubtful; see the notes after them.", "structure": {"cell": {"a": 8.639}, "sites": [["Ba", "8c", 0.25, 0.25, 0.25], ["Pr", "4a", 0, 0, 0], ["Sb", "4b", 0.5, 0.5, 0.5], ["O", "24e", 0.2699, 0, 0]], "relaxed_in": "r²SCAN", "before_relaxation": {"source": "a calculated one from the Materials Project", "space_group": "Fm-3m", "cell": {"a": 8.712}, "sites": [["Ba", "8c", 0.25, 0.25, 0.25], ["Pr", "4a", 0, 0, 0], ["Sb", "4b", 0.5, 0.5, 0.5], ["O", "24e", 0.2686, 0, 0]]}}, "values": {"formation_energy_eV_per_atom": -2.823, "energy_above_hull_meV_per_atom": 8, "band_gap_eV": 4.8, "gap_is_direct": true, "least_direct_gap_eV": 4.8, "density_g_per_cm3": 6.52, "volume_Å3_per_atom": 16.12, "magnetic_order_without_4f_moments": "none", "formation_energy_with_spin_orbit_eV_per_atom": -2.816, "band_gap_with_spin_orbit_eV": 4.79, "least_direct_gap_with_spin_orbit_eV": 4.79, "dimensions_of_bonding": 3, "is_polar": false, "nearest_neighbours_Å": {"Sb–O": 1.99, "Pr–O": 2.33, "Ba–O": 3.06}, "neighbours": {"Ba": "12 O at 3.06 Å [BaO₁₂ cuboctahedron]", "Pr": "6 O at 2.33 Å [PrO₆ octahedron]", "Sb": "6 O at 1.99 Å [SbO₆ octahedron]", "O": "1 Sb at 1.99 Å, 1 Pr at 2.33 Å and 4 Ba at 3.06 Å"}, "shortest_distances_of_other_pairs_Å": {"Ba–Pr": 3.74, "Ba–Sb": 3.74}, "lowest_mixture_of_other_formulas": [{"formula": "Ba5Sb2O10", "space_group": "Cmc2_1", "share_of_atoms": 0.68, "formation_energy_eV_per_atom": -2.533, "structure_is_by_analogy": true}, {"formula": "Pr3SbO7", "space_group": "Cmcm", "share_of_atoms": 0.22, "formation_energy_eV_per_atom": -3.061, "structure_is_from": "the Materials Project"}, {"formula": "Pr2O3", "space_group": "Ia-3", "share_of_atoms": 0.1, "formation_energy_eV_per_atom": -3.548, "structure_is_from": "the Materials Project"}], "energy_above_that_mixture_meV_per_atom": -72}, "measured": ["Measured: density 6.676 g/cm³."], "repeats": [{"of": "relaxation and ground state", "report": ["VASP relaxed Ba₂PrSbO₆ again in r²SCAN, from our DFT code's structure but with its own starting spins, with VASP's own PAW files and energies of the elements. Our DFT code's values are in brackets.", "It has space group Fm-3m, with a = 8.636 Å (8.639 Å), and no atom shifted by more than 0.004 Å within the cell.", "Formation energy: −2.833 eV per atom (−2.823).", "Volume: 16.10 Å³ per atom (16.12).", "Gap: 4.77 eV (4.80).", "VASP holds the 4f electrons of Pr in the core too. The f projector that our DFT code uses there was set by agreement with VASP, so this repeat isn't wholly independent."], "run_times": {"this_calculation": ["The learned potential PET-OMat, finite-difference Hessian to precondition DFT's relaxation (10 atoms): 8 s on 4 vCPUs (AMD EPYC)."]}}], "notes_on_the_results": {"notes": ["A learned potential took the relaxation's first steps, and DFT finished it. Its relaxation looked for no distortion of lower symmetry, except any that an order of spins or orbitals brings. A separate calculation of its harmonic phonons, in the same method, gave an imaginary mode. That may mean that the crystal would distort at 0 K. These values are for the structure as given.", "Through its 12 O, Ba shares faces with 6 Ba, 4 Pr and 4 Sb, and corners with 12 Ba. Through its 6 O, Pr shares faces with 8 Ba, and corners with 6 Sb. Through its 6 O, Sb shares faces with 8 Ba, and corners with 6 Pr.", "The crystal lies 8 meV per atom above another structure of this formula, one from the Materials Project in space group R-3. That structure has a formation energy of −2.830 eV per atom and 16.0 Å³ per atom, and is listed with 10 atoms in its primitive cell. On its own mesh of k-points, that structure's gap is 4.8 eV in r²SCAN. The Materials Project or the COD lists a sample in that space group.", "The relaxed crystal is itself among the listed phases, one from the Materials Project, and the Materials Project or the COD lists a sample in its space group.", "No moments survive from a start with parallel spins.", "The band gap is direct, at Γ.", "In VASP's r²SCAN, the gap with spin–orbit coupling is 4.78 eV, against 4.79 eV without it."]}, "run_times": {"relaxation_and_ground_state": ["The learned potential PET-OMat, first guess at the structure, which DFT may not use (10 atoms): 14 s on 4 vCPUs (AMD EPYC).", "Our DFT code, r²SCAN single point, 2 runs (10 atoms): 8 s (6×6×6 k-mesh) and 10 s (4×4×4 k-mesh, spin-polarised) on 4 vCPUs (AMD EPYC).", "Our DFT code, r²SCAN relaxation (10 atoms, 4×4×4 k-mesh, 5 steps): 11 s on 4 vCPUs (AMD EPYC).", "Our DFT code, r²SCAN single point with band energies, 2 runs (10 atoms, 4×4×4 k-mesh): 7 s (bands at 2 k-points) and 11 s (bands at 32 k-points) on 4 vCPUs (AMD EPYC)."]}}